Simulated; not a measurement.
{"formula": "Eu3S4", "space_group": "I-43d", "property": "relaxed structure and ground state", "method": {"name": "rev-vdW-DF2", "program": "VASP 6.6.1", "in_general": "The crystal is relaxed with density functional theory in VASP, a plane-wave PAW code, using rev-vdW-DF2, a nonlocal van der Waals functional, with spin. DFT starts from a learned potential's guess (PET-MAD or PET-OMat) where that lies near the starting structure, and from the starting structure too where the guess goes far. A few collinear magnetic orders are tried wherever a moment survives, and the relaxation keeps the starting symmetry unless such an order lowers it. All this is at 0 K, for perfectly ordered crystals, without zero-point energy, spin–orbit coupling or a Hubbard U. VASP gives the energies, forces and stresses, and our own optimiser moves the atoms and the cell, with the stress corrected for the finite cutoff.", "caveats": ["The ground state's runs didn't search the filling of the open d or f shell, so a state of lower energy, perhaps with a gap, may have been missed."]}, "caution": "Some of these results are doubtful; see the notes after them.", "structure": {"cell": {"a": 8.503}, "sites": [["Eu", "12a", 0.375, 0, 0.25], ["S", "16c", 0.0734, 0.0734, 0.0734]], "relaxed_in": "rev-vdW-DF2", "starting_structure": "a measured one from the Crystallography Open Database", "before_relaxation": {"space_group": "I-43d", "cell": {"a": 8.527}, "sites": [["Eu", "12a", 0.375, 0, 0.25], ["S", "16c", 0.0721, 0.0721, 0.0721]]}}, "values": {"volume_Å3_per_atom": 21.95, "density_g_per_cm3": 6.31, "formation_energy_eV_per_atom": -2.103, "band_gap_eV": 0.0, "magnetic_order": "ferromagnetic", "net_spin_moment_μB_per_formula_unit": 19.0, "largest_atomic_spin_moment_μB": 6.43}, "measured": ["Measured at an unlisted temperature: a = 8.527 Å (Palazzi and Jaulmes, Materials Research Bulletin 13, 1153, 1978; COD 1525042). The relaxed volume is 0.8% smaller. In the measured cell, the relaxed fractional coordinates put every atom within 0.02 Å of its measured place."], "notes_on_the_results": {"notes": ["Relaxed Eu₃S₄: space group I-43d, 14 atoms in the primitive cell, 21.95 Å³ per atom, 6.31 g/cm³", "Neighbours: Eu has 8 S (4 at 2.85 and 4 at 3.04 Å). S has 6 Eu (3 at 2.85 and 3 at 3.04 Å). The shortest Eu–Eu distance is 3.98 Å.", "Formation energy: −2.103 eV per atom, from bcc Eu (space group Im-3m, antiferromagnetic in rev-vdW-DF2) and orthorhombic S₈ (space group Fddd).", "Magnetism: ferromagnetic, with a net moment of 19.00 μB per formula unit (μ₀M = 1.441 T). The pairs that S bridges at over 140° are Eu–S–Eu at 5.82 Å (162°). The moments within atomic spheres, whose radii are about 0.4 of each atom's shortest bond and so grow with it, are Eu 6.43, S −0.17 μB.", "This is the lowest state found from 13 collinear starts. On the structure relaxed from parallel spins, rougher runs with fewer k-points give the states these energies in meV per Eu, by the share of Eu–Eu pairs that are opposed: parallel, 0; half at 3.98 Å, half at 4.75 Å and half at 5.82 Å, +56; half at 3.98 Å, all at 4.75 Å and half at 5.82 Å, +57; 2/3 at 3.98 Å, none at 4.75 Å and 2/3 at 5.82 Å, +57. The list leaves out further states, from +61 up.", "Band gap (rev-vdW-DF2): none, as the valence and conduction bands overlap, by at least 0.11 eV. The density of states at the Fermi level, averaged over about 0.1 eV, is 1.46 per eV per atom. Its spin polarisation is 100%, in favour of the majority spin. It is a half-metal: the minority spin has a gap of 2.75 eV, with the Fermi level 0.52 eV above the gap's lower edge. But rev-vdW-DF2 puts europium's filled 4f states too high, which often closes a gap, and makes what is said of the two spins unreliable. The electrons here nearly fill whole bands, so the real crystal may well be a semiconductor."], "on_the_method": {"caveats": ["The density of states at the Fermi level, averaged over about 0.1 eV, is 1.46 per eV per atom. Its spin polarisation is 100%, in favour of the majority spin. It is a half-metal: the minority spin has a gap of 2.75 eV, with the Fermi level 0.52 eV above the gap's lower edge. But rev-vdW-DF2 puts europium's filled 4f states too high, which often closes a gap, and makes what is said of the two spins unreliable."]}}, "run_times": {"this_calculation": ["VASP, rev-vdW-DF2 single point, 17 runs (14 atoms, spin-polarised): from 61 s (3×3×3 k-mesh, light settings) to 7.3 min (6×6×6 k-mesh) on 16 vCPUs, summing to 56 min.", "VASP, rev-vdW-DF2 single point, 2 runs (28 atoms, spin-polarised, light settings): 67 min (54 k-points) and 3.7 h (64 k-points) on 32 vCPUs (AMD EPYC).", "The learned potential PET-OMat, finite-difference Hessian to precondition DFT's relaxation, 2 runs (14 atoms): 10 to 11 s each on 4 vCPUs (AMD EPYC).", "VASP, rev-vdW-DF2 relaxation, 2 runs (14 atoms, spin-polarised, 3 steps): 6.3 min (4×4×4 k-mesh) and 20 min (6×6×6 k-mesh) on 16 vCPUs (AMD EPYC).", "VASP, rev-vdW-DF2 single point with band energies (14 atoms, 6×6×6 k-mesh, bands at 41 k-points, spin-polarised): 23 min on 16 vCPUs (AMD EPYC).", "Together these used 181 vCPU-hours."]}}